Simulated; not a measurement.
{"formula": "Mg2In3Sn4", "space_group": "C2/m", "property": "plasma frequency and Fermi velocity", "method": {"name": "r²SCAN", "program": "The DFT code and BoltzTraP2 26.3.1", "known_error": "In our tests on 28 metals, its plasma frequencies missed the measured ones by 13% in the median and were mostly too high, most of all in the magnets Fe and FeSn, at 1.7 and 2.6 times the measured."}, "notes": ["BoltzTraP2 interpolated the bands from 1796 irreducible k-points. The sums over the Fermi surface are at 300 K, without spin–orbit coupling. The plasma frequency is Drude's, unscreened. All electrons are taken to have one mean free path λ, which isn't calculated. Correlations that make electrons heavier are left out.", "The remaining notes are on the crystal's structure and ground state.", "r²SCAN puts grey tin, the reference for Sn, about 0.1 eV per atom too far below white tin, the metal (against the real difference in Mehl et al., arXiv:2010.07168). So a metal's formation energy can be about 0.1 eV too high for each Sn atom, as our fit to measured intermetallics also finds, with a wide scatter. That changes its energy above the hull only where elemental Sn is a competing phase."], "caution": "The crystal's structure or ground state is in some doubt; see the notes after the results.", "values": {"plasma_frequency_eV": 5.18, "rms_fermi_velocity_1e5_m_per_s": 8.98, "resistivity_times_mean_free_path_1e-16_ohm_m2": 17.6, "lowest_plasma_frequency_eV": 3.46, "highest_plasma_frequency_eV": 6.59, "resistivity_times_mean_free_path_along_best_axis_1e-16_ohm_m2": 11.6, "resistivity_times_mean_free_path_along_worst_axis_1e-16_ohm_m2": 32.0}, "structure": {"cell": {"a": 9.123, "b": 4.091, "c": 13.093, "beta": 100.66}, "sites": [["Mg", "4i", 0.3358, 0, 0.7823], ["In", "2a", 0, 0, 0], ["In", "4i", 0.3203, 0, 0.4332], ["Sn", "4i", 0.0199, 0, 0.6847], ["Sn", "4i", 0.3494, 0, 0.1284]], "relaxed_in": "r²SCAN", "starting_structure": "a calculated one from the Alexandria database"}, "ground_state": {"method": "r²SCAN", "program": "dft", "energy_above_hull_meV_per_atom": 108, "magnetic_order": "none"}, "notes_on_the_results": {"notes": ["The plasma frequency is 6.59 eV along b, 5.01 normal to the ab plane and 3.46 along a, with a root mean square of 5.18. On their own k-mesh, these sums have 0.34 states per eV and atom at the Fermi level.", "The resistivity times λ is 11.6 × 10⁻¹⁶ Ω m² along b, 18.9 at 6° from the normal to the ab plane and 32.0 at 6° from a, with a harmonic mean of 17.6.", "The remaining notes are on the crystal's structure and ground state.", "The crystal's relaxation moved far from the starting structure."]}, "run_times": {"this_property": ["r²SCAN single point with band energies, 7 runs (9 atoms, 200 k-points): from 12 s (bands at 111 k-points) to 40 s (bands at 1,796 k-points) on 16 vCPUs (AMD EPYC), summing to 2.1 min.", "BoltzTraP2, band interpolation and Boltzmann transport, 4 runs (9 atoms, 8 bands): from 9 s (111 irreducible k-points) to 24 s (1,796 irreducible k-points) on 4 vCPUs (AMD EPYC), summing to 60 s.", "Together these used 38 vCPU-minutes."]}}